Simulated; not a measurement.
{"formula": "CuAu6Sn", "space_group": "P4/mmm", "property": "orbital make-up of the electronic states", "method": {"name": "r²SCAN, with Löwdin's projections of the states", "program": "our DFT code", "known_error": "In our tests on 61 crystals, our DFT code and VASP agreed within 0.05 eV on a centre and 1 point on a share nine times in ten, but another choice of orbitals often changes a share by 10 to 60% of itself, and typically moves a centre by 0.1 eV, or by 0.3 for an early metal's d and 0.7 for a metal's p."}, "notes": ["Our DFT code projects the states on free atoms' orbitals, made orthogonal by Löwdin's method, and our own script averages over energy, so counts and shares are approximate.", "A shell's centre is the mean energy of the middle 80% of its filled states, over all its element's atoms, and its marks are the means around their 10% and 90% points. Its count includes its share of the bonds, so a formally empty shell has one too.", "Energies are from the Fermi level, and states are counted down to −12 eV, or −17 for Sn 5s and Sn 5p. A shell may have gaps between its marks, so its centre is a mean and needn't be a level. Weight in a distant band can pull a mark far out, and the centre too.", "Densities of states are of both spins, and are converged to about 5%, except beside narrow peaks and in dips. Those at the Fermi level are averaged over about 0.1 eV, so beside a steep edge they take in its tail.", "These states are calculated without spin–orbit coupling, which would split Au 5d and Sn 5p."], "caution": "Some of these results are doubtful; see the notes after them.", "structure": {"cell": {"a": 4.168, "c": 8.084}, "sites": [["Cu", "1a", 0, 0, 0], ["Au", "1c", 0.5, 0.5, 0], ["Au", "1d", 0.5, 0.5, 0.5], ["Au", "4i", 0, 0.5, 0.2333], ["Sn", "1b", 0, 0, 0.5]], "relaxed_in": "r²SCAN", "starting_structure": "a calculated one from the Alexandria database"}, "values": {"filled_shells": {"Cu 3d": {"electrons_per_atom": 9.8, "centre_eV": -2.29, "lower_mark_eV": -4.0, "upper_mark_eV": -1.8}, "Au 5d": {"electrons_per_atom": 9.7, "centre_eV": -4.61, "lower_mark_eV": -6.4, "upper_mark_eV": -2.6}, "Sn 5s": {"electrons_per_atom": 1.7, "centre_eV": -7.37, "lower_mark_eV": -10.3, "upper_mark_eV": -1.3}, "Sn 5p": {"electrons_per_atom": 2.9, "centre_eV": -4.24, "lower_mark_eV": -7.5, "upper_mark_eV": -0.5}}, "states_at_the_fermi_level_per_eV_per_atom": 0.34, "mean_states_per_eV_per_atom_in_ranges_from_the_fermi_level": {"−1.5 to 0 eV": 0.32, "−0.3 to 0 eV": 0.37, "0 to 0.3 eV": 0.32, "0 to 1.5 eV": 0.29}, "shares_at_the_fermi_level_percent": {"Au 5d": 24, "Sn 5p": 20, "Sn 5s": 6, "Cu 3d": 3, "the rest": 46}, "states_at_the_fermi_level_per_eV_per_atom_of_its_element": {"Cu 3d": 0.094, "Au 5d": 0.11, "Sn 5s": 0.16, "Sn 5p": 0.54}}, "ground_state": {"method": "r²SCAN", "program": "our DFT code", "energy_above_hull_meV_per_atom": 67, "magnetic_order": "none"}, "notes_on_the_results": {"notes": ["Within 1.5 eV of the Fermi level the density of states, per eV and atom and averaged over about 0.1 eV, is highest (0.46) at the lower end of that range. Within 1.5 eV of the Fermi level it is lowest (0.22) at −1.05 eV.", "The rest of the states lies in shells that aren't named, such as most elements' outer s, or in no orbital, as between the atoms. At the Fermi level it is so large that the named shells are a poor description. Most metals' empty p shells aren't projected on, so their neighbours' counts and shares take in part of that weight."]}, "run_times": {"this_property": ["Our DFT code, r²SCAN single point with density of states (8 atoms, 405 k-points, 2,048-point k-mesh for the density of states): 28 s on 16 vCPUs (Intel Xeon)."]}}